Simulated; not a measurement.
{"formula": "KNa4GaO4", "space_group": "Pbca", "property": "refractive index and optical absorption", "method": {"name": "r²SCAN by independent particles, moved to HSE06's gap, without excitons, local fields, phonons or spin–orbit coupling", "program": "dft", "known_error": "In our tests on 54 crystals with direct gaps over 1.2 eV, it missed the refractive index measured below the gap by 3% on average, while Abbe numbers were about a quarter too high, and absorption near the edge was often only half the measured."}, "notes": ["The remaining notes are on the crystal's structure and ground state.", "The gap in r²SCAN is typically 20 to 30% too narrow, by our tests."], "values": {"refractive_index_at_long_wavelengths": 1.64, "electronic_permittivity": 2.68, "refractive_index_at_589_nm": 1.67, "refractive_index_at_589_nm_by_polarisation": {"along a": 1.67, "along b": 1.66, "along c": 1.68}, "birefringence_at_long_wavelengths": 0.017, "birefringence_at_589_nm": 0.02, "abbe_number": 26, "onset_of_direct_absorption_at_1_per_μm_eV": 4.15, "onset_above_band_gap_eV": 0.01, "onset_of_direct_absorption_at_10_per_μm_eV": 4.6, "direct_absorption_at_589_nm_per_μm": 0, "efficiency_of_an_ideal_solar_cell_0.5_μm_thick_by_direct_absorption_percent": 0.0}, "structure": {"cell": {"a": 5.936, "b": 18.667, "c": 10.432}, "sites": [["K", "8c", 0.0902, 0.0036, 0.1559], ["Na", "8c", 0.0674, 0.7484, 0.0744], ["Na", "8c", 0.0774, 0.6778, 0.3249], ["Na", "8c", 0.0964, 0.0668, 0.4436], ["Na", "8c", 0.1084, 0.1444, 0.6959], ["Ga", "8c", 0.2018, 0.1285, 0.9628], ["O", "8c", 0.1113, 0.6253, 0.5366], ["O", "8c", 0.1634, 0.5496, 0.8853], ["O", "8c", 0.201, 0.636, 0.1335], ["O", "8c", 0.2084, 0.7098, 0.8706]], "relaxed_in": "r²SCAN", "starting_structure": "a calculated one from the Materials Project"}, "ground_state": {"method": "r²SCAN", "program": "dft", "energy_above_hull_meV_per_atom": 0, "magnetic_order": "none"}, "notes_on_the_results": {"notes": ["Every transition is moved up by 0.93 eV, which makes the least direct gap 4.14 eV, as in HSE06. That is also its band gap.", "The transition across r²SCAN's least direct gap, at Γ, is allowed: its Kane energy 2|p|²/m is 3.94 eV, as a mean over polarisations (5.0 along a, 4.4 along b and 2.4 along c). That is summed over the 9 transitions within about 0.03 eV of the lowest. Another strong transition lies only 0.08 eV higher, and isn't counted.", "The polarisations' onsets lie close together: their spread, from where one reaches 1 per μm to where all do, is 0.02 eV.", "Up to 11 eV, the mean ε₂, smoothed by 0.1 eV, has peaks of 2.3 at 8.1 eV and 2.3 at 10.0 eV.", "The onsets share the error of HSE06's gap. In our tests on crystals other than halides to which it gave 4 to 6 eV, HSE06 missed 14 measured band gaps by 0.4 eV on average, nearly always too narrow, and 28 edges of absorption by as much, either way."]}, "run_times": {"this_property": ["HSE06 single point (80 atoms, 6 k-points): 42 s on 32 vCPUs (Intel Xeon).", "r²SCAN single point with independent-particle optics (80 atoms, 16 k-points, 8-point k-mesh for the optics, 571 bands, k·p interpolation between the k-points): 3.6 min on 16 vCPUs (Intel Xeon).", "r²SCAN single point with independent-particle optics (80 atoms, 16 k-points, 1 k-point for the optics, 125 empty bands): 72 s on 16 vCPUs (Intel Xeon).", "Together these used 99 vCPU-minutes."]}}